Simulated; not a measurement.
{"formula": "SrIn2S4", "space_group": "Fddd", "property": "point defect", "of": {"defect": "In vacancy", "site": ["In", "32h", 0.0911, 0, 0.9464]}, "method": {"name": "HSE06 supercell at one k-point, with the atoms held where r²SCAN+rVV10 left them after a search in PBEsol, and corrected for its size", "program": "VASP 6.6.1, with our DFT code for the band gap and the permittivities, and pydefect 0.10.1 for the correction", "known_error": "This sort of defect wasn't checked systematically, but donors' levels deeper than 0.1 eV were 0.3 eV from measured ones on average, and anion vacancies' 0.5 eV; it binds localised holes less deeply than our study in r²SCAN, by up to 2 eV in the widest gaps."}, "notes": ["Charges from +3 to −3 were calculated, in a supercell of 56 atoms whose images lie 12.3 Å apart. There, at one mean-value k-point, away from Γ, VASP relaxed 52 defect structures with PBEsol, and then, with r²SCAN+rVV10, the best at each charge that the defect held. A relaxation stops, often at its first step in the second functional, once it is predicted to gain under 4 meV more in the first or 8 meV in the second, and that gain is counted. One that runs out of steps may have up to 50 meV left. The size correction (after Kumagai and Oba) uses a static permittivity of 8.1 to 10.9 by axis. Of two sites it is on the one that is lowest at a charge of −3, by 0.28 eV in PBEsol. Its other charges were started only there, and on another site its levels may differ.", "The remaining notes are on the crystal's structure and ground state.", "The gap in r²SCAN+rVV10 is typically 20 to 30% too narrow, by our tests."], "caution": "Some of these results are doubtful; see the notes after them.", "values": {"stable_charges": null, "transition_levels": null}, "structure": {"origin_choice": 2, "cell": {"a": 13.066, "b": 20.901, "c": 21.098}, "sites": [["Sr", "8a", 0.125, 0.125, 0.125], ["Sr", "8b", 0.125, 0.125, 0.625], ["Sr", "16f", 0.125, 0.3717, 0.125], ["In", "32h", 0.0911, 0, 0.9464], ["In", "32h", 0.1242, 0.2507, 0.488], ["S", "32h", -0.0011, 0.0895, 0.9997], ["S", "32h", 0.006, 0.0016, 0.1565], ["S", "32h", 0.0014, 0.0888, 0.5], ["S", "32h", 0.0182, -0.0014, 0.6628]], "relaxed_in": "r²SCAN+rVV10", "starting_structure": "a measured one from the Crystallography Open Database"}, "ground_state": {"method": "r²SCAN+rVV10", "program": "our DFT code", "energy_above_hull_meV_per_atom": 0, "magnetic_order": "none"}, "notes_on_the_results": {"notes": ["VASP then ran HSE06 on seven of the defect's structures and on the perfect cell, with the atoms held. Those are the states that were stable in r²SCAN or might become so, and the hybrid hasn't tested any other charge. The valence-band top is the perfect cell's highest level, moved by r²SCAN's step from its k-point to the true top, and the gap of 3.2 eV is HSE06's by our DFT code.", "Its levels in HSE06 aren't settled, since not every run finished soundly.", "Counting from the valence-band top, the study from r²SCAN+rVV10's energies, in the same gap, has (+3/+2) at 0.47 eV; (+2/+1) at 0.58 eV; (+1/−1) unsettled at 1.51 eV; (−1/−2) at 2.04 eV; (−2/−3) at 2.12 eV. That study's energy at a charge of −2 isn't plain r²SCAN's, whose self-interaction tends to spread a carrier. The trapped hole's energy is taken from its orbital, as calculated in the same structure without that carrier.", "These further numbers aren't settled. By HSE06's own states, at +3, +2, +1, −1, −2 and −3, (+3/+1) lies 0.61 eV above the valence-band top, (+1/−1) lies 1.59 eV below the conduction-band bottom, the metastable (−2/−3) lies 1.43 eV below the conduction-band bottom and (−1/−3) lies 1.01 eV below the conduction-band bottom."]}, "run_times": {"this_property": ["Our DFT code, r²SCAN single point, 2 runs (56 atoms): 15 s (2×2×2 k-mesh) and 24 s (3×3×3 k-mesh) on 16 vCPUs (AMD EPYC).", "Our DFT code, r²SCAN single point with band energies, 2 runs (56 atoms, 2×2×2 k-mesh): 33 s (bands at 11 k-points) and 68 s (bands at 36 k-points) on 16 vCPUs (AMD EPYC).", "Our DFT code, HSE06 single point with band energies (56 atoms, 4 k-points, bands at 2 k-points): 4.2 min on 32 vCPUs (AMD EPYC).", "Our DFT code, r²SCAN single point with band energies (56 atoms, 3×3×3 k-mesh, bands at 4 k-points): 26 s on 16 vCPUs (AMD EPYC).", "Our DFT code, r²SCAN DFPT Γ-point phonons, permittivity and Born charges with their ground state (56 atoms, 16 k-points, further k-points of its own for the field's response): 10 min on 16 vCPUs (AMD EPYC).", "pydefect, finite-size charge corrections, 73 runs: 2 to 4 s each on 4 vCPUs, summing to 3.2 min.", "Its runs, timed or not, include those on the perfect crystal, and the semilocal search for the defect's structures."]}}